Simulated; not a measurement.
{"material": "amorphous Ge₅Te₆₆Se₂₉", "nominal_atomic_percent": {"Ge": 5.0, "Se": 29.0, "Te": 66.0}, "how_its_cells_were_made": "A learned potential (a NEP) cooled 6 melts of about 100 atoms (starting temperature 1200 K) at 0.7 K/ps, under 0.3 GPa, and another, PET-MAD, annealed them. VASP, in r²SCAN+rVV10 without spin, then relaxed each glass's atoms and volume at 0 K. The melts were cooled under a load, which was chosen to bring six trial glasses near their measured densities. So fast a quench leaves more disorder than a real glass has, and the composition may really crystallise or unmix.", "cell": "Number 3 of 6. One cell's values scatter about the glass's.", "atoms_in_the_cell": {"Ge": 5, "Se": 29, "Te": 66}, "structure": {"method": "A learned potential's quench, last relaxed in r²SCAN+rVV10 by our DFT code.", "cubic_cell_side_angstrom": 15.098, "positions_angstrom": {"Ge": [[13.65, 11.03, 10.73], [7.66, 0.5, 0.88], [7.99, 12.9, 3.14], [12.04, 4.29, 2.87], [8.12, 3.64, 2.38]], "Se": [[13.68, 3.35, 4.4], [7.77, 14.25, 5.09], [12.07, 6.6, 3.49], [9.48, 1.72, 9.17], [3.17, 8.96, 1.44], [9.8, 6.68, 6.01], [6.05, 12.4, 1.9], [4.75, 1.03, 6.9], [14.16, 8.67, 10.57], [5.29, 1.55, 11.29], [7.09, 14.24, 14.1], [10.07, 5.39, 13.34], [8.07, 6.0, 2.37], [8.14, 2.72, 0.18], [6.56, 2.37, 3.75], [9.41, 14.57, 2.12], [2.49, 3.07, 3.56], [0.11, 12.03, 9.22], [4.21, 7.88, 6.52], [5.67, 0.78, 2.14], [8.11, 11.11, 13.22], [12.82, 4.2, 0.63], [2.73, 11.69, 0.88], [9.03, 10.88, 3.78], [13.49, 7.37, 6.55], [10.15, 2.99, 3.51], [13.0, 11.4, 6.11], [12.46, 12.06, 2.29], [6.68, 7.75, 12.6]], "Te": [[3.54, 13.93, 14.9], [5.47, 3.78, 12.58], [7.37, 4.85, 10.47], [6.19, 2.53, 8.71], [1.66, 6.55, 8.98], [6.27, 12.91, 6.73], [3.51, 6.93, 2.98], [2.72, 10.8, 6.46], [0.78, 2.8, 9.59], [0.4, 13.21, 3.91], [14.88, 7.71, 0.07], [11.13, 13.79, 12.83], [11.19, 9.74, 8.12], [14.29, 4.96, 12.83], [0.23, 2.09, 2.88], [3.16, 10.14, 12.9], [11.45, 5.13, 7.11], [3.66, 9.27, 10.37], [5.92, 13.55, 10.79], [0.92, 9.83, 4.51], [6.5, 8.97, 10.26], [9.68, 8.08, 9.82], [7.37, 3.94, 6.34], [6.15, 6.6, 0.71], [8.98, 9.53, 1.55], [0.12, 4.63, 7.67], [8.91, 8.65, 13.37], [9.86, 2.65, 6.82], [0.37, 14.67, 14.71], [7.97, 7.22, 7.83], [12.03, 6.33, 12.04], [6.07, 8.92, 5.05], [13.13, 0.15, 1.12], [9.71, 3.66, 11.18], [12.53, 0.05, 9.36], [3.7, 1.94, 14.91], [11.83, 2.05, 14.79], [13.27, 1.53, 7.17], [7.36, 10.27, 7.15], [12.23, 7.89, 1.27], [3.86, 12.64, 9.07], [14.18, 11.74, 13.2], [12.16, 0.05, 4.98], [1.24, 2.01, 13.6], [13.16, 9.06, 13.45], [4.4, 5.34, 6.01], [14.97, 14.27, 10.4], [15.02, 8.66, 8.03], [3.13, 13.26, 12.21], [11.02, 13.02, 6.13], [3.16, 5.27, 12.02], [8.08, 13.29, 8.88], [12.65, 10.06, 3.79], [4.23, 4.77, 8.74], [2.87, 0.05, 8.26], [3.32, 4.34, 1.51], [10.1, 11.71, 14.69], [11.14, 11.61, 10.21], [2.91, 14.16, 3.84], [6.12, 9.48, 1.32], [4.36, 11.72, 4.33], [0.1, 11.85, 1.44], [13.66, 2.7, 11.24], [3.09, 7.31, 14.15], [1.02, 7.07, 4.34], [8.71, 0.01, 12.32]]}}, "density": {"method": "The volume that VASP's r²SCAN+rVV10 gave after the learned potential's quench.", "known_error": "It was about 4% under the measured density in 32 chalcogenide glasses and films.", "g_per_cm3": 5.34}, "thermal_conductivity": {"method": "Calculated by the harmonic theory of Allen and Feldman, in r²SCAN+rVV10 without spin, by our plane-wave PAW DFT code. That relaxed the cell's atoms again at its volume, to 0.003 eV/Å, and found its force constants by perturbation theory, at 300 eV and Γ. They were interpolated to 4×4×4 wavevectors. The long-ranged forces of the Born charges are left out in this cell, where the filled and empty levels at that k-point, which may be a defect's, lie within 0.5 eV, and the levels there are smeared by 0.05 eV. A mode's diffusivity sums its couplings to the others by the heat flux, and we gave that sum's delta function a Gaussian's standard deviation of 0.27 meV, which is four spacings of the lower half of the modes. The modes have Bose–Einstein statistics, and the structure is frozen at every temperature. Anharmonicity, the long free paths of sound waves, any electrons' heat and a film's interfaces are left out.", "known_error": "It usually reads low, and it failed its check on changes. For about 35 chalcogenide glasses and films at room temperature, it gave a median of about 0.75 of the measured value, and 0.6 to 1.15 for eight in ten. Most bulk selenides read about 0.7, as did Ge₂Sb₂Te₅, the best-measured film, while one laboratory's films and two Te-rich glasses mostly read high. It followed the changes among bulk Ge–Ga–Se glasses, but among like tellurides it did worse than assuming none. Other temperatures are unchecked, and many such glasses soften or crystallise below 600 K.", "cautions": ["Some of these results are doubtful; see the notes after them."], "at_300_k_w_per_m_k": 0.137, "along_x_y_and_z_at_300_k_w_per_m_k": [0.12, 0.165, 0.126], "by_temperature_w_per_m_k": {"100 K": 0.13, "150 K": 0.134, "200 K": 0.136, "250 K": 0.137, "300 K": 0.137, "400 K": 0.138, "500 K": 0.138, "600 K": 0.138}, "notes_on_the_results": {"cautions": ["In this cell, some interpolated modes away from Γ are imaginary, and are left out."]}}, "run_times": ["r²SCAN+rVV10 relaxation, perturbation theory and Allen–Feldman sums in our DFT code (100 atoms): 3,402 s on 16 vCPUs (AMD EPYC)."]}